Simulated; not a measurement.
{"material": "amorphous SiO₂/largely crystalline HfO₂ with an oxide layer of 75% Be and 25% Th", "family": "dipole layers between amorphous silica and largely crystalline hafnia", "design": {"dopant": "Be", "codopant": "Th", "share": 25}, "added_cations_1e14_per_cm2": {"Be": 5.44, "Th": 1.81}, "method": "Learned potentials made this structure. NEP89 quenched the two films, and PET-MAD relaxed them, and then, with every mass set to 25 u, melted the middle of the stack at 5000 K, held it at 3200 K for 4.5 ps, cooled it to 1400 K in 9 ps and then to 100 K, and relaxed it. r²SCAN at 500 eV (PAW, Γ point, dipole correction) then relaxed it for up to 12 steps, towards 0.12 eV/Å. Atoms tagged 0 stayed where the potentials put them, and those tagged 2 moved as one body. The undoped stacks' and crystalline oxides' values were calculated beforehand in the DFT code, with the same PAW files. A threshold shift is the vacuum step of a blank, which is the same stack with a layer of HfO₂, less this stack's.", "check_against_measurements": "This method missed its check: for six elements, differences between mean shifts were 0.32 V off, where 0.25 was allowed and predicting no change gives 0.44. That supports a large change's direction, and not its size. The other quantities are unchecked. No measured shift was compared for Be. No measured shift was compared for Th.", "limits": "There is no silicon channel, gate metal or fixed charge, and the layer was put at the interface by hand. The potentials have no explicit long-range electrostatics. PET-MAD's energies favour large dipoles more than r²SCAN's do, so it probably exaggerates differences between layers. The slab's free faces can set its gap. The melt's height is fixed by an assumed volume for each oxide, which the added thickness mostly repeats.", "note": "This is one small glass. Its step scatters from glass to glass by 0.6 to 1.2 V, depending on the layer, so only the mean of many is a prediction. A state's shares are as the DFT code divides it among the atoms, and another division would give other shares.", "zero_of_the_shifts": "The blank only adds HfO₂ to HfO₂, which should shift nothing, yet its vacuum step lies 0.26 ± 0.05 V from that of the stack with no layer, for an unknown cause. So the zero of these shifts is unsure by about that much, and those from the blank were mostly more negative than the measured ones. This layer's mean shift is negative from the blank and positive from the stack with no layer, so the calculation doesn't show which way it moves a threshold.", "threshold_shift_of_all_cells_V": {"mean": -0.109, "standard_error": 0.065, "cells": 127, "mean_from_the_stack_with_no_layer": 0.157}, "r2SCAN": {"vacuum_step_hafnia_less_silica_eV": -1.077, "slab_gap_eV": 4.009, "highest_filled_state_shares": {"O": 0.96, "Si": 0.0, "Hf": 0.04, "Be": 0.0, "Th": 0.0}, "lowest_empty_state_shares": {"O": 0.47, "Si": 0.02, "Hf": 0.43, "Be": 0.0, "Th": 0.08}, "threshold_shift_V": -0.868, "largest_force_left_eV_per_angstrom": 0.075, "dopants": {"Be": {"effective_coordination_number": 3.02, "oxygen_bond_angstrom": 1.563, "share_of_its_oxygens_on_Si": 0.6, "share_of_its_oxygens_on_Hf": 0.53}, "Th": {"effective_coordination_number": 6.06, "oxygen_bond_angstrom": 2.375, "share_of_its_oxygens_on_Si": 0.29, "share_of_its_oxygens_on_Hf": 0.79}}, "Si_O_Si_bridges": 39, "oxygens_on_one_Si": 18, "O_O_bonds": 0}, "structure_from_the_learned_potentials": {"cell_angstrom": [10.5, 10.5, 28.0], "elements": "O O O O O Si Si O Si Si Si Si O O O O O O Si O O O Si O Si Si O Si Si O O O O O O Si O O O O Si O O O O Si Si Si O O O Si Si Si O O O O O O O Si O O O Si O O Si Si O O Hf Hf O Hf Hf O Hf O O O O O Hf O O O O Hf O O Hf Hf Hf Hf Hf O Hf O O Hf Hf O O O O O O O O Hf O O Hf O Hf O O O O O Hf O O Hf O O O O O Hf O O O O Hf O Hf O O O Hf O O O Be O O Th Be O O Th Be Be Be Be O O O O", "tags": "111000101010110100111100010011000101110011101011010100111101110001110000212121122211121111122121111122212111222222222221211111122122211121121222111111111111111111", "positions_angstrom": [[6.99, 0.7, 9.167], [1.378, 7.747, 9.773], [9.891, 8.561, 12.231], [3.056, 2.138, 5.168], [9.836, 2.84, 7.461], [6.588, 8.017, 8.418], [9.469, 6.998, 12.126], [6.633, 6.939, 7.213], [2.836, 8.233, 9.227], [5.746, 5.693, 6.725], [4.687, 5.026, 13.083], [9.728, 3.36, 5.906], [8.972, 10.331, 10.474], [7.094, 1.699, 11.613], [7.892, 8.933, 8.263], [0.73, 0.107, 11.816], [4.562, 0.267, 6.335], [6.863, 2.815, 7.401], [6.462, 7.089, 11.387], [2.044, 2.465, 11.301], [5.749, 6.589, 15.778], [6.575, 7.117, 9.766], [1.737, 2.535, 6.002], [1.404, 1.349, 7.078], [3.181, 6.99, 6.581], [0.842, 6.18, 9.884], [0.522, 5.616, 8.41], [4.098, 9.515, 7.202], [8.987, 0.289, 17.166], [2.569, 1.88, 17.699], [2.936, 9.624, 8.354], [5.341, 8.984, 8.091], [10.031, 4.957, 6.032], [9.994, 6.221, 13.444], [1.696, 6.51, 6.18], [0.735, 1.577, 11.102], [3.79, 8.417, 10.5], [1.274, 10.386, 15.18], [3.284, 7.019, 8.216], [5.412, 4.876, 8.087], [4.691, 9.375, 11.434], [0.627, 1.465, 9.514], [5.457, 5.99, 11.977], [1.871, 3.975, 6.77], [3.584, 4.185, 12.266], [6.883, 3.196, 5.806], [1.926, 8.907, 15.456], [2.064, 4.019, 11.816], [3.531, 8.483, 6.079], [0.856, 4.086, 12.854], [0.426, 2.668, 5.046], [4.66, 9.653, 14.336], [5.512, 3.273, 8.201], [0.095, 1.511, 8.033], [9.975, 6.344, 10.742], [7.866, 6.799, 12.153], [1.826, 5.15, 10.631], [1.125, 8.023, 14.38], [6.562, 4.777, 5.676], [4.932, 0.353, 10.812], [6.118, 8.648, 11.686], [8.331, 10.332, 8.952], [9.449, 0.382, 7.936], [4.343, 6.039, 6.001], [8.344, 2.953, 5.198], [6.113, 1.377, 10.357], [5.51, 2.743, 9.724], [3.882, 5.918, 14.136], [0.892, 5.282, 6.872], [4.426, 1.811, 5.959], [4.299, 2.592, 7.382], [5.72, 2.302, 5.111], [7.398, 1.863, 22.524], [1.765, 5.807, 17.711], [2.145, 0.719, 22.943], [10.097, 9.911, 13.983], [3.898, 1.869, 22.524], [5.862, 9.61, 19.159], [3.94, 1.922, 15.933], [2.142, 5.973, 22.951], [0.395, 3.122, 20.945], [9.145, 8.412, 22.893], [10.404, 6.609, 18.237], [7.914, 6.993, 17.451], [3.8, 3.014, 18.852], [5.65, 0.719, 22.947], [4.321, 0.139, 17.016], [3.566, 8.795, 15.287], [8.68, 0.562, 13.172], [0.866, 1.83, 16.53], [2.188, 2.392, 15.203], [0.393, 5.648, 21.137], [3.893, 7.123, 22.521], [6.145, 0.535, 17.621], [9.146, 9.78, 21.415], [7.413, 3.182, 18.852], [0.512, 8.578, 18.786], [5.62, 4.36, 19.276], [7.453, 7.708, 15.582], [2.169, 7.152, 19.11], [9.143, 5.971, 22.954], [0.394, 1.866, 22.524], [5.647, 9.784, 21.418], [8.16, 1.389, 18.088], [5.645, 5.975, 22.951], [2.114, 9.72, 19.328], [10.394, 3.467, 17.0], [2.366, 4.415, 19.069], [7.398, 0.398, 21.126], [5.645, 3.161, 22.898], [9.146, 3.157, 22.907], [2.144, 9.786, 21.415], [2.142, 8.414, 22.887], [0.394, 8.374, 20.934], [7.396, 7.12, 22.523], [0.394, 0.401, 21.129], [9.145, 4.53, 21.432], [7.405, 3.12, 20.945], [5.641, 8.415, 22.893], [6.231, 1.835, 16.071], [3.896, 8.375, 20.935], [3.576, 6.356, 16.901], [9.278, 5.243, 17.146], [4.396, 3.697, 17.001], [8.906, 4.439, 19.192], [7.349, 8.225, 18.903], [4.649, 0.789, 14.371], [7.4, 8.37, 20.937], [3.894, 5.647, 21.138], [9.049, 8.649, 14.925], [3.899, 0.401, 21.131], [5.645, 4.535, 21.429], [2.147, 3.16, 22.899], [0.579, 5.797, 15.949], [5.714, 3.89, 13.714], [8.816, 3.719, 13.663], [0.393, 7.122, 22.521], [6.112, 9.075, 14.734], [5.574, 5.419, 17.43], [9.144, 0.714, 22.945], [9.11, 9.139, 19.328], [7.397, 5.647, 21.137], [2.142, 4.533, 21.428], [3.897, 3.123, 20.942], [5.61, 1.886, 18.919], [9.337, 0.935, 15.694], [10.028, 3.393, 12.739], [9.832, 2.268, 11.633], [7.735, 9.625, 17.119], [3.774, 8.507, 18.398], [0.493, 6.622, 14.644], [10.492, 0.005, 17.688], [8.378, 5.866, 15.309], [7.105, 2.197, 14.044], [10.168, 9.667, 11.212], [8.976, 5.185, 14.102], [8.601, 1.093, 11.676], [4.217, 6.588, 15.413], [4.006, 9.371, 12.878], [7.282, 4.306, 17.17], [5.619, 7.044, 18.674], [1.693, 8.419, 16.98]]}, "structure_after_r2SCAN": {"cell_angstrom": [10.5, 10.5, 28.0], "elements": "O O O O O Si Si O Si Si Si Si O O O O O O Si O O O Si O Si Si O Si Si O O O O O O Si O O O O Si O O O O Si Si Si O O O Si Si Si O O O O O O O Si O O O Si O O Si Si O O Hf Hf O Hf Hf O Hf O O O O O Hf O O O O Hf O O Hf Hf Hf Hf Hf O Hf O O Hf Hf O O O O O O O O Hf O O Hf O Hf O O O O O Hf O O Hf O O O O O Hf O O O O Hf O Hf O O O Hf O O O Be O O Th Be O O Th Be Be Be Be O O O O", "tags": "111000101010110100111100010011000101110011101011010100111101110001110000212121122211121111122121111122212111222222222221211111122122211121121222111111111111111111", "positions_angstrom": [[6.982, 0.728, 9.157], [1.372, 7.798, 9.73], [9.999, 8.681, 12.129], [3.056, 2.138, 5.168], [9.836, 2.84, 7.461], [6.588, 8.017, 8.418], [9.531, 7.13, 12.099], [6.633, 6.939, 7.213], [2.855, 8.247, 9.237], [5.746, 5.693, 6.725], [4.65, 5.217, 13.182], [9.728, 3.36, 5.906], [8.971, 10.424, 10.461], [7.088, 1.78, 11.611], [7.892, 8.933, 8.263], [0.711, 0.291, 11.802], [4.562, 0.267, 6.335], [6.863, 2.815, 7.401], [6.479, 7.181, 11.424], [2.039, 2.636, 11.284], [5.721, 6.984, 15.714], [6.555, 7.171, 9.798], [1.737, 2.535, 6.002], [1.404, 1.349, 7.078], [3.181, 6.99, 6.581], [0.855, 6.234, 9.861], [0.522, 5.616, 8.41], [4.098, 9.515, 7.202], [8.897, 0.916, 17.208], [2.496, 2.46, 17.698], [2.936, 9.624, 8.354], [5.341, 8.984, 8.091], [10.031, 4.957, 6.032], [10.063, 6.473, 13.478], [1.696, 6.51, 6.18], [0.721, 1.766, 11.085], [3.751, 8.481, 10.556], [1.141, 10.781, 15.107], [3.284, 7.019, 8.216], [5.412, 4.876, 8.087], [4.666, 9.466, 11.465], [0.632, 1.529, 9.511], [5.514, 6.078, 12.061], [1.871, 3.975, 6.77], [3.554, 4.359, 12.367], [6.883, 3.196, 5.806], [1.883, 9.362, 15.467], [2.07, 4.182, 11.826], [3.531, 8.483, 6.079], [0.808, 4.279, 12.79], [0.426, 2.668, 5.046], [4.635, 10.087, 14.361], [5.512, 3.273, 8.201], [0.095, 1.511, 8.033], [10.006, 6.384, 10.75], [7.924, 6.971, 12.14], [1.905, 5.274, 10.6], [1.184, 8.385, 14.378], [6.562, 4.777, 5.676], [4.935, 0.4, 10.768], [6.08, 8.721, 11.735], [8.316, 10.351, 8.948], [9.449, 0.382, 7.936], [4.343, 6.039, 6.001], [8.344, 2.953, 5.198], [6.124, 1.42, 10.36], [5.512, 2.779, 9.728], [3.835, 6.207, 14.146], [0.892, 5.282, 6.872], [4.426, 1.811, 5.959], [4.299, 2.592, 7.382], [5.72, 2.302, 5.111], [7.351, 2.481, 22.546], [1.736, 6.381, 17.751], [2.098, 1.338, 22.965], [10.193, 10.092, 13.805], [3.85, 2.488, 22.545], [5.811, 10.176, 19.195], [3.917, 2.455, 15.905], [2.095, 6.591, 22.973], [0.347, 3.741, 20.966], [9.098, 9.031, 22.914], [10.357, 7.179, 18.275], [7.902, 7.574, 17.421], [3.725, 3.56, 18.866], [5.602, 1.337, 22.968], [4.274, 0.717, 17.074], [3.52, 9.347, 15.359], [8.766, 0.815, 13.188], [0.786, 2.372, 16.537], [2.134, 2.805, 15.181], [0.345, 6.266, 21.158], [3.845, 7.741, 22.543], [6.095, 1.116, 17.703], [9.098, 10.399, 21.436], [7.35, 3.768, 18.907], [0.455, 9.15, 18.802], [5.559, 4.963, 19.306], [7.439, 8.082, 15.53], [2.141, 7.736, 19.133], [9.095, 6.589, 22.976], [0.347, 2.484, 22.546], [5.599, 10.402, 21.44], [8.091, 1.964, 18.214], [5.597, 6.593, 22.972], [2.058, 10.304, 19.332], [10.371, 4.019, 17.059], [2.337, 4.995, 19.108], [7.35, 1.016, 21.148], [5.597, 3.779, 22.92], [9.099, 3.776, 22.928], [2.097, 10.405, 21.436], [2.094, 9.032, 22.909], [0.347, 8.992, 20.956], [7.348, 7.738, 22.545], [0.347, 1.019, 21.15], [9.097, 5.148, 21.453], [7.357, 3.739, 20.967], [5.594, 9.034, 22.915], [6.188, 2.332, 16.108], [3.848, 8.993, 20.957], [3.542, 6.863, 16.89], [9.25, 5.777, 17.215], [4.354, 4.219, 17.024], [8.86, 5.03, 19.226], [7.327, 8.819, 18.899], [4.615, 1.212, 14.377], [7.352, 8.988, 20.958], [3.847, 6.265, 21.16], [9.034, 9.016, 14.86], [3.851, 1.019, 21.152], [5.598, 5.153, 21.45], [2.1, 3.779, 22.92], [0.566, 6.297, 16.012], [5.609, 4.093, 13.904], [8.776, 4.039, 13.599], [0.346, 7.74, 22.542], [6.091, 9.526, 14.771], [5.52, 5.954, 17.461], [9.096, 1.332, 22.966], [9.069, 9.737, 19.349], [7.35, 6.265, 21.159], [2.095, 5.152, 21.449], [3.85, 3.741, 20.963], [5.549, 2.481, 18.979], [9.154, 1.67, 15.789], [9.96, 3.638, 12.663], [9.81, 2.47, 11.567], [7.683, 10.232, 17.157], [3.731, 9.094, 18.428], [0.517, 7.0, 14.662], [10.42, 0.578, 17.654], [8.37, 6.239, 15.299], [7.154, 2.451, 14.117], [10.214, 9.812, 11.13], [8.989, 5.479, 14.136], [8.597, 1.272, 11.692], [4.192, 6.909, 15.402], [4.018, 9.655, 12.912], [7.237, 4.876, 17.235], [5.588, 7.659, 18.612], [1.617, 8.93, 16.994]]}, "run_times": ["melt and quench of 2 cells with the learned potential PET-MAD, 64 runs (162 atoms): 2,350 to 7,315 s each on 4 vCPUs (AMD EPYC, Intel Xeon).", "r²SCAN relaxation, 128 runs (162 atoms): 141 to 1,270 s each on 16 vCPUs (AMD EPYC, Intel Xeon).", "HSE06 single point, 4 runs (162 atoms): 645 to 1,052 s each on 16 vCPUs (AMD EPYC, Intel Xeon)."]}